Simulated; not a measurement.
{"series": "Core levels after adsorption of C2H4 on bare silicides and aluminides", "what_changes": "the compound", "about": "These values are gathered from the members' own records, and the series may have further members that aren't given here. A pair of members is compared in the methods that have both. The methods disagree on it if two put it in opposite orders, each by more than any stated margin, and it's otherwise too close to tell if one is within that margin. Signs are counted likewise. A percentage is null where the mean size is within the margin. Agreement between methods doesn't show that they're right.", "quantities": [{"quantity": "C 1s binding energy from the Fermi level, in eV", "methods_and_checks": ["Plane-wave PAW DFT in VASP 6.6.1, as the difference of total energies with and without a core hole, corrected on a surface for the hole's periodic images. Each functional takes the same structure, which r²SCAN+rVV10 in our DFT code relaxed, mostly from a learned potential's proposal. Each element's binding energies are tied to one measured line, so the functionals' agreement on their size shows little, and it's their changes between members that test them. The runs have a frozen core, and on our test molecules r²SCAN's 2p shifts of Al, Si, P and S were on average 6 to 7% larger than all-electron PySCF's, by up to 0.6 eV, and some metals' were off by as large a share or more. A small shift whose initial- and final-state parts nearly cancel can be off by a larger one. A member with unlike atoms of an element gives the sort that its note names. Unless the quantity names an element, that atom can be of another element from one member to the next, as the one that binds comes first. Outside metals each face has its own zero, its vacuum level, so a change of binding energy between faces includes that of their potentials, and spectra wouldn't show it as it stands. Members can differ in their site and coverage, and their own records have the known errors."], "members": [{"member": "bare C54-TiSi₂(001)", "note": "1s of C in C2H4, bonded to 2 H and C, and to Si and Ti of the surface; its sort is unchecked against measurements", "r²SCAN": 284.44, "RPBE": 284.44, "PBEsol": 284.52}, {"member": "bare CoSi₂(111), ending in a Si–Co–Si trilayer", "note": "1s of C in C2H4, bonded to 2 H and C, and to Si of the surface; its sort is unchecked against measurements", "r²SCAN": 283.47, "RPBE": 283.56, "PBEsol": 283.65}, {"member": "bare NiAl(110)", "note": "1s of C in C2H4, bonded to 2 H and C, and to Ni of the surface; its sort is unchecked against measurements", "r²SCAN": 283.96, "RPBE": 283.98, "PBEsol": 284.06}, {"member": "bare RuAl(110)", "note": "1s of C in C2H4, bonded to 2 H and C, and to 2 Ru of the surface; its sort is unchecked against measurements", "r²SCAN": 284.46, "RPBE": 284.49, "PBEsol": 284.58}], "agreement": {"margin": 0.1, "all methods": {"on_each_member's_sign": {"agree": 4, "disagree": 0}, "on_each_pair's_order": {"agree": 5, "disagree": 0, "too_close_to_tell": 1}}, "RPBE against r²SCAN": {"on_each_member's_sign": {"agree": 4, "disagree": 0}, "on_each_pair's_order": {"agree": 5, "disagree": 0, "too_close_to_tell": 1}, "mean_difference": 0.035, "mean_absolute_difference_as_percent_of_the_mean_size": 0.0, "mean_absolute_difference_in_changes_between_members_as_percent_of_their_mean_size": 8.1}, "PBEsol against r²SCAN": {"on_each_member's_sign": {"agree": 4, "disagree": 0}, "on_each_pair's_order": {"agree": 5, "disagree": 0, "too_close_to_tell": 1}, "mean_difference": 0.12, "mean_absolute_difference_as_percent_of_the_mean_size": 0.0, "mean_absolute_difference_in_changes_between_members_as_percent_of_their_mean_size": 9.3}}}, {"quantity": "shift from free C2H4's C bonded to 2 H and C, in eV", "methods_and_checks": ["Plane-wave PAW DFT in VASP 6.6.1, as the difference of total energies with and without a core hole, corrected on a surface for the hole's periodic images. Each functional takes the same structure, which r²SCAN+rVV10 in our DFT code relaxed, mostly from a learned potential's proposal. Each element's binding energies are tied to one measured line, so the functionals' agreement on their size shows little, and it's their changes between members that test them. The runs have a frozen core, and on our test molecules r²SCAN's 2p shifts of Al, Si, P and S were on average 6 to 7% larger than all-electron PySCF's, by up to 0.6 eV, and some metals' were off by as large a share or more. A small shift whose initial- and final-state parts nearly cancel can be off by a larger one. A member with unlike atoms of an element gives the sort that its note names. Unless the quantity names an element, that atom can be of another element from one member to the next, as the one that binds comes first. Outside metals each face has its own zero, its vacuum level, so a change of binding energy between faces includes that of their potentials, and spectra wouldn't show it as it stands. Members can differ in their site and coverage, and their own records have the known errors."], "members": [{"member": "bare C54-TiSi₂(001)", "note": "1s of C in C2H4, bonded to 2 H and C, and to Si and Ti of the surface; counted from free C2H4's C bonded to 2 H and C; its sort is unchecked against measurements", "r²SCAN": -2.63, "RPBE": -2.71, "PBEsol": -2.57}, {"member": "bare CoSi₂(111), ending in a Si–Co–Si trilayer", "note": "1s of C in C2H4, bonded to 2 H and C, and to Si of the surface; counted from free C2H4's C bonded to 2 H and C; its sort is unchecked against measurements", "r²SCAN": -2.07, "RPBE": -2.19, "PBEsol": -2.08}, {"member": "bare NiAl(110)", "note": "1s of C in C2H4, bonded to 2 H and C, and to Ni of the surface; counted from free C2H4's C bonded to 2 H and C; its sort is unchecked against measurements", "r²SCAN": -2.05, "RPBE": -2.21, "PBEsol": -2.06}, {"member": "bare RuAl(110)", "note": "1s of C in C2H4, bonded to 2 H and C, and to 2 Ru of the surface; counted from free C2H4's C bonded to 2 H and C; its sort is unchecked against measurements", "r²SCAN": -1.63, "RPBE": -1.74, "PBEsol": -1.55}], "agreement": {"margin": 0.1, "all methods": {"on_each_member's_sign": {"agree": 4, "disagree": 0}, "on_each_pair's_order": {"agree": 5, "disagree": 0, "too_close_to_tell": 1}}, "RPBE against r²SCAN": {"on_each_member's_sign": {"agree": 4, "disagree": 0}, "on_each_pair's_order": {"agree": 5, "disagree": 0, "too_close_to_tell": 1}, "mean_difference": -0.118, "mean_absolute_difference_as_percent_of_the_mean_size": 5.6, "mean_absolute_difference_in_changes_between_members_as_percent_of_their_mean_size": 8.3}, "PBEsol against r²SCAN": {"on_each_member's_sign": {"agree": 4, "disagree": 0}, "on_each_pair's_order": {"agree": 5, "disagree": 0, "too_close_to_tell": 1}, "mean_difference": 0.03, "mean_absolute_difference_as_percent_of_the_mean_size": 1.9, "mean_absolute_difference_in_changes_between_members_as_percent_of_their_mean_size": 11.3}}}, {"quantity": "shift from the substrate's own line, of a surface atom that the species has changed, in eV", "methods_and_checks": ["Plane-wave PAW DFT in VASP 6.6.1, as the difference of total energies with and without a core hole, corrected on a surface for the hole's periodic images. Each functional takes the same structure, which r²SCAN+rVV10 in our DFT code relaxed, mostly from a learned potential's proposal. Each element's binding energies are tied to one measured line, so the functionals' agreement on their size shows little, and it's their changes between members that test them. The runs have a frozen core, and on our test molecules r²SCAN's 2p shifts of Al, Si, P and S were on average 6 to 7% larger than all-electron PySCF's, by up to 0.6 eV, and some metals' were off by as large a share or more. A small shift whose initial- and final-state parts nearly cancel can be off by a larger one. A member with unlike atoms of an element gives the sort that its note names. Unless the quantity names an element, that atom can be of another element from one member to the next, as the one that binds comes first. Outside metals each face has its own zero, its vacuum level, so a change of binding energy between faces includes that of their potentials, and spectra wouldn't show it as it stands. Members can differ in their site and coverage, and their own records have the known errors."], "members": [{"member": "bare C54-TiSi₂(001)", "note": "2p3/2 of surface Ti bonded to 8 Si, and to C of the species; its sort is unchecked against measurements", "r²SCAN": 0.39, "RPBE": 0.36, "PBEsol": 0.36}, {"member": "bare CoSi₂(111), ending in a Si–Co–Si trilayer", "note": "2p3/2 of surface Si bonded to 3 Co and 2 Si, and to C of the species; its sort is unchecked against measurements", "r²SCAN": -0.29, "RPBE": -0.29, "PBEsol": -0.26}, {"member": "bare NiAl(110)", "note": "2p3/2 of surface Ni bonded to 6 Al and 4 Ni, and to 2 C of the species; its sort is unchecked against measurements", "r²SCAN": 0.28, "RPBE": 0.25, "PBEsol": 0.24}, {"member": "bare RuAl(110)", "note": "3d5/2 of surface Ru bonded to 6 Al and 4 Ru, and to 2 C of the species; its sort is unchecked against measurements", "r²SCAN": 0.37, "RPBE": 0.34, "PBEsol": 0.34}], "agreement": {"margin": 0.1, "all methods": {"on_each_member's_sign": {"agree": 4, "disagree": 0}, "on_each_pair's_order": {"agree": 4, "disagree": 0, "too_close_to_tell": 2}}, "RPBE against r²SCAN": {"on_each_member's_sign": {"agree": 4, "disagree": 0}, "on_each_pair's_order": {"agree": 4, "disagree": 0, "too_close_to_tell": 2}, "mean_difference": -0.0225, "mean_absolute_difference_as_percent_of_the_mean_size": 6.8, "mean_absolute_difference_in_changes_between_members_as_percent_of_their_mean_size": 4.2}, "PBEsol against r²SCAN": {"on_each_member's_sign": {"agree": 4, "disagree": 0}, "on_each_pair's_order": {"agree": 4, "disagree": 0, "too_close_to_tell": 2}, "mean_difference": -0.0175, "mean_absolute_difference_as_percent_of_the_mean_size": 9.8, "mean_absolute_difference_in_changes_between_members_as_percent_of_their_mean_size": 9.9}}}]}